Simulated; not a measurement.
{"formula": "La2Zr2O7", "space_group": "Cmc2_1", "property": "refractive index and optical absorption", "method": {"name": "r²SCAN by independent particles, moved to HSE06's gap, without excitons, local fields, phonons or spin–orbit coupling", "program": "dft", "known_error": "In our tests on 54 crystals with direct gaps over 1.2 eV, it missed the refractive index measured below the gap by 3% on average, while Abbe numbers were about a quarter too high, and absorption near the edge was often only half the measured."}, "notes": ["r²SCAN misplaces the f levels of La, so the transitions from or to them are unreliable.", "The remaining notes are on the crystal's structure and ground state.", "The gap in r²SCAN is typically 20 to 30% too narrow, by our tests."], "structure": {"cell": {"a": 4.087, "b": 27.558, "c": 5.79}, "sites": [["La", "4a", 0, 0.0566, 0], ["La", "4a", 0, 0.2161, 0.4416], ["Zr", "4a", 0, 0.3423, 0.4534], ["Zr", "4a", 0, 0.4461, 0.9679], ["O", "4a", 0, 0.0415, 0.4389], ["O", "4a", 0, 0.1483, 0.9399], ["O", "4a", 0, 0.2849, 0.6849], ["O", "4a", 0, 0.2898, 0.195], ["O", "4a", 0, 0.3901, 0.7405], ["O", "4a", 0, 0.4114, 0.2746], ["O", "4a", 0, 0.4861, 0.6374]], "relaxed_in": "r²SCAN", "starting_structure": "a guess, made by putting other elements into another crystal's structure, and relaxing or resizing it with learned potentials"}, "values": {"refractive_index_at_long_wavelengths": 2.02, "electronic_permittivity": 4.1, "refractive_index_at_589_nm": 2.06, "refractive_index_at_589_nm_by_polarisation": {"along a": 2.08, "along b": 2.06, "along c": 2.05}, "birefringence_at_long_wavelengths": 0.025, "birefringence_at_589_nm": 0.027, "abbe_number": 38, "onset_of_direct_absorption_at_1_per_μm_eV": 5.52, "onset_above_band_gap_eV": 0.18, "onset_of_direct_absorption_at_10_per_μm_eV": 5.99, "direct_absorption_at_589_nm_per_μm": 0, "efficiency_of_an_ideal_solar_cell_0.5_μm_thick_by_direct_absorption_percent": 0.0}, "ground_state": {"method": "r²SCAN", "program": "dft", "energy_above_hull_meV_per_atom": 70, "magnetic_order": "none"}, "notes_on_the_results": {"notes": ["Every transition is moved up by 1.08 eV, which makes the least direct gap 5.34 eV, as in HSE06. That is also its band gap.", "The transition across r²SCAN's least direct gap, at Γ, is weak: its Kane energy 2|p|²/m is 0.13 eV, as a mean over polarisations (0.38 along a, 0.00 along b and 0.00 along c). That is summed over the 2 transitions within about 0.03 eV of the lowest. The first transition at that point whose mean Kane energy is 1 eV or more lies 0.61 eV higher.", "Some polarisation reaches 1 per μm at 5.43 eV, and at 5.70 eV all of them do, a spread of 0.28 eV. By axis, it is first reached at 5.43 eV along a, 5.70 eV along b and 5.52 eV along c.", "Up to 12 eV, the mean ε₂, smoothed, has peaks of 6.1 at 7.9 eV and 5.8 at 10.7 eV.", "The onsets share the error of HSE06's gap. In our tests on crystals other than halides to which it gave 4 to 6 eV, HSE06 missed 14 measured band gaps by 0.4 eV on average, nearly always too narrow, and 28 edges of absorption by as much, either way.", "The remaining notes are on the crystal's structure and ground state.", "The crystal lies 70 meV per atom above another structure of this formula, a measured one (COD 2002248) in space group Fd-3m."]}, "run_times": {"this_property": ["HSE06 single point with band energies (22 atoms, 36 k-points, bands at 3 k-points): 35 s on 16 vCPUs (AMD EPYC).", "r²SCAN single point with independent-particle optics, 2 runs (22 atoms, 80 k-points): 66 s (1 k-point for the optics, 108 empty bands) and 13 min (137 empty bands) on 4 vCPUs (AMD EPYC).", "Together these used 65 vCPU-minutes."]}}